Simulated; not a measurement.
{"formula": "Ba4CeZr3O12", "space_group": "Im-3m", "property": "effective masses", "method": {"name": "r²SCAN without spin–orbit coupling or phonons, as the bare bands' conductivity masses, averaged over each edge's carriers at 300 K", "program": "The DFT code and BoltzTraP2 26.3.1"}, "notes": ["The distance to the next band is the least at one k-point, among the states within 0.1 eV of the edge.", "A density-of-states mass gives the effective density of states at 300 K, and can lie under the conductivity mass where a band isn't parabolic.", "Values are capped at 50 mₑ. A heavier mass is only rough, and the interpolation's noise can make it far too light.", "The calculated cell is nearly 4 copies of a smaller one. That folds the bands, so the next band can be the same one, brought from another wavevector.", "The remaining notes are on the crystal's structure and ground state.", "The gap in r²SCAN is typically 20 to 30% too narrow, by our tests."], "caution": "Some of these results are doubtful; see the notes after them.", "values": {"electron_mass_mₑ": "over 50", "electron_density_of_states_mass_mₑ": 17, "effective_density_of_conduction_states_at_300_K_per_cm3": 1.8e+21, "distance_to_the_next_conduction_band_eV": 0.3, "hole_mass_mₑ": 2.4, "hole_density_of_states_mass_mₑ": 14, "effective_density_of_valence_states_at_300_K_per_cm3": 1.4e+21, "distance_to_the_next_valence_band_eV": 0.0}, "structure": {"cell": {"a": 8.531}, "sites": [["Ba", "8c", 0.25, 0.25, 0.25], ["Ce", "2a", 0, 0, 0], ["Zr", "6b", 0, 0.5, 0.5], ["O", "12d", 0.25, 0, 0.5], ["O", "12e", 0.2583, 0, 0]], "relaxed_in": "r²SCAN", "starting_structure": "a calculated one from the Alexandria database"}, "ground_state": {"method": "r²SCAN", "program": "dft", "energy_above_hull_meV_per_atom": 23, "magnetic_order": "none"}, "notes_on_the_results": {"notes": ["Electrons: 69 mₑ in all directions. Their density-of-states mass, with all bands and valleys, is 17.2 mₑ. At the edge's own wavevector, the next band lies 0.39 eV higher. Among the states within 0.1 eV of the edge, that vertical distance falls to about 0.30 eV.", "Three bands meet at the valence top, to within 5 meV.", "The conduction band may be cerium's 4f, which r²SCAN misplaces."], "on_the_method": {"known_error": "We have no test on bands as narrow as its electrons', whose masses depend strongly on the functional, and whose real carriers often hop as small polarons."}}, "run_times": {"this_property": ["r²SCAN single point with band energies, 2 runs (20 atoms, 3×3×3 k-mesh): 11 s (bands at 1 k-point) and 22 s (bands at 16 k-points) on 4 vCPUs (Intel Xeon).", "r²SCAN single point with band energies, 5 runs (20 atoms, 3×3×3 k-mesh): from 12 s (bands at 88 k-points) to 30 s (bands at 320 k-points) on 16 vCPUs (Intel Xeon), summing to 1.9 min.", "BoltzTraP2, band interpolation and Boltzmann transport (20 atoms, 13 bands, 374 irreducible k-points): 9 s on 4 vCPUs (AMD EPYC).", "Together these used 33 vCPU-minutes."]}}